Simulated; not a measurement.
{"formula": "Ca2B5O9Cl·H2O", "space_group": "P1", "property": "Bader charges", "method": {"name": "r²SCAN, with Bader's analysis of the density", "program": "our DFT code", "known_error": "In our tests on over 100 crystals, our DFT code's and VASP's mean charges of an element differed by 0.01 e in the median, and by about 0.3 e at most, in perchlorates, where our DFT code's match a calculation with all the electrons."}, "notes": ["Sites are numbered by element in the order of the structure's list, and are given only where an element's atoms differ by 0.05 e or more.", "A Bader charge is not an oxidation state: in a salt it's usually smaller, and in an alloy it also counts how the atoms share the space.", "Our own script averages the atoms' charges, and gives any maximum of the density on a bond between two like atoms of a non-metal or metalloid to those atoms.", "The remaining notes are on the crystal's structure and ground state.", "The gap in r²SCAN is typically 20 to 30% too narrow, by our tests."], "values": {"mean_charges_e": {"Ca": 1.67, "H": 0.62, "B": 2.43, "O": -1.6, "Cl": -0.79}, "charges_of_unlike_sites_e": {"O1": -1.64, "O2": -1.63, "O3": -1.64, "O4": -1.64, "O5": -1.63, "O6": -1.63, "O7": -1.63, "O8": -1.63, "O9": -1.63, "O10": -1.25}, "mean_basin_volumes_Å3": {"Ca": 12.5, "H": 2.2, "B": 1.3, "O": 14.0, "Cl": 29.8}}, "structure": {"cell": {"a": 6.272, "b": 6.464, "c": 6.563, "alpha": 74.04, "beta": 61.78, "gamma": 61.38}, "sites": [["Ca", "1a", 0, 0, 0], ["Ca", "1a", 0.1036, 0.5505, 0.5541], ["H", "1a", 0.6847, 0.5184, 1.0169], ["H", "1a", 0.9235, 0.4782, 0.0678], ["B", "1a", 0.0353, 0.0987, 0.5284], ["B", "1a", 0.3916, 0.997, 0.1326], ["B", "1a", 0.5037, 0.8779, 0.463], ["B", "1a", 0.6225, 0.4296, 0.5481], ["B", "1a", 0.6338, 0.0219, 0.6832], ["O", "1a", 0.1344, 0.0335, 0.2903], ["O", "1a", 0.2446, 0.0572, 0.5883], ["O", "1a", 0.4299, 0.9968, 0.9114], ["O", "1a", 0.469, 0.6551, 0.4997], ["O", "1a", 0.5208, 0.2694, 0.5897], ["O", "1a", 0.5857, 0.9441, 0.205], ["O", "1a", 0.7011, 0.8544, 0.5295], ["O", "1a", 0.8682, 0.3576, 0.5415], ["O", "1a", 0.8796, 0.969, 0.7006], ["O", "1a", 0.8769, 0.4339, 0.9694], ["Cl", "1a", 0.2901, 0.5296, 0.0806]], "relaxed_in": "r²SCAN", "starting_structure": "a measured one from the Crystallography Open Database"}, "ground_state": {"method": "r²SCAN", "program": "our DFT code", "energy_above_hull_meV_per_atom": 0, "magnetic_order": "none"}, "run_times": {"this_property": ["Our DFT code, r²SCAN single point with Bader charges (20 atoms, 6×6×6 k-mesh): 21 s on 16 vCPUs (AMD EPYC)."]}}